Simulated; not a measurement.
{"formula": "Li3Mg2RuO6", "space_group": "C2/m", "property": "Bader charges", "method": {"name": "r²SCAN, with Bader's analysis of the density", "program": "our DFT code", "known_error": "In our tests on over 100 crystals, our DFT code's and VASP's mean charges of an element differed by 0.01 e in the median, and by about 0.3 e at most, in perchlorates, where our DFT code's match a calculation with all the electrons."}, "notes": ["A Bader charge is not an oxidation state: in a salt it's usually smaller, and in an alloy it also counts how the atoms share the space.", "Our own script averages the atoms' charges, and gives any maximum of the density on a bond between two like atoms of a non-metal or metalloid to those atoms.", "The remaining notes are on the crystal's structure and ground state.", "A non-collinear magnetic order, of which none was calculated, may be lower.", "r²SCAN can choose the wrong magnetic order, or give one to a crystal that really has none."], "caution": "The crystal's structure or ground state is in some doubt; see the notes after the results.", "structure": {"cell": {"a": 5.128, "b": 8.882, "c": 5.101, "beta": 109.62}, "sites": [["Li", "2a", 0, 0, 0], ["Li", "4g", 0, 0.3383, 0], ["Mg", "4h", 0, 0.1669, 0.5], ["Ru", "2d", 0, 0.5, 0.5], ["O", "4i", 0.2585, 0, 0.7282], ["O", "8j", 0.2351, 0.3413, 0.7308]], "relaxed_in": "r²SCAN", "starting_structure": "a calculated one from the Alexandria database"}, "values": {"mean_charges_e": {"Li": 0.9, "Mg": 1.75, "Ru": 2.06, "O": -1.38}, "mean_basin_volumes_Å3": {"Li": 3.0, "Mg": 4.4, "Ru": 9.6, "O": 13.7}}, "ground_state": {"method": "r²SCAN", "program": "our DFT code", "energy_above_hull_meV_per_atom": 0, "magnetic_order": "antiferromagnetic"}, "notes_on_the_results": {"notes": ["The remaining notes are on the crystal's structure and ground state.", "Without a U, the gap in r²SCAN of a compound with moments on an open d shell can be several times too narrow.", "The ground state leaves out spin–orbit coupling, which is strong on Ru, and can change or remove the moments, and with them the order and any gap."]}, "run_times": {"this_property": ["Our DFT code, r²SCAN single point with Bader charges (24 atoms, 256 k-points, spin-polarised): 15 s on 16 vCPUs (AMD EPYC)."]}}